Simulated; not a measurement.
{"formula": "Rh3Si7", "space_group": "Im-3m", "property": "relaxed structure and formation energy", "method": {"name": "r²SCAN", "program": "dft", "known_error": "On alloys and other crystals with few anions or none in our tests, it missed measured formation enthalpies by 0.05 eV per atom and volumes by 1.5% on average. Its competing phases and elements may have used any of our builds. Put on one zero, their energies agreed within 0.13 meV per atom in nine of ten, but about one magnetic run in fifty ended in another state."}, "notes": ["A learned potential took the relaxation's first steps, and DFT finished it. No distortion of lower symmetry was looked for, except any that an order of spins or orbitals brings, so the crystal may be unstable against one.", "The hull is built from a list of measured and predicted phases of these elements, in the same method. Most of those were relaxed by a learned potential and then loosely by DFT, which in a few left the potential's cell as it was.", "In our tests the cohesive energies of 22 transition metals missed by 0.4 eV per atom on average, and a compound carries its elements' errors in proportion.", "A label such as Si1 counts that element's sites, in the structure's order.", "The formation energy is relative to fcc Rh and diamond Si.", "Our list of phases has no other structure of this formula, so none was compared."], "caution": "Some of these results are doubtful; see the notes after them.", "values": {"formation_energy_eV_per_atom": -0.407, "energy_above_hull_meV_per_atom": 110, "cohesive_energy_eV_per_atom": 5.31, "band_gap_eV": 0.0, "states_at_fermi_level_per_eV_per_atom": 0.019, "unenhanced_sommerfeld_coefficient_mJ_per_K2_per_mol_of_atoms": 0.04, "density_g_per_cm3": 5.78, "volume_Å3_per_atom": 14.51, "magnetic_order": "none", "dimensions_of_bonding": 3, "is_polar": false, "nearest_neighbours_Å": {"Si–Si": 2.36, "Rh–Si": 2.45}, "neighbours": {"Rh": "8 Si (4 at 2.45 and 4 at 2.48 Å) and 1 Rh at 2.67 Å", "Si1": "4 Rh at 2.48 Å and 4 Si at 2.95 Å", "Si2": "4 Si (1 at 2.36 and 3 at 2.81 Å) and 3 Rh at 2.45 Å"}, "lowest_mixture_of_other_formulas": [{"formula": "Rh3Si4", "space_group": "Pnma", "share_of_atoms": 0.7, "formation_energy_eV_per_atom": -0.739, "structure_is_from": "the Materials Project"}, {"formula": "Si", "share_of_atoms": 0.3}], "energy_above_that_mixture_meV_per_atom": 110}, "structure": {"cell": {"a": 8.341}, "sites": [["Rh", "12e", 0.3397, 0, 0], ["Si", "12d", 0.25, 0, 0.5], ["Si", "16f", 0.1683, 0.1683, 0.1683]], "relaxed_in": "r²SCAN", "before_relaxation": {"source": "a guess, made by putting other elements into a known structure and scaling its cell", "space_group": "Im-3m", "cell": {"a": 8.497}, "sites": [["Rh", "12e", 0.3395, 0, 0], ["Si", "12d", 0.25, 0, 0.5], ["Si", "16f", 0.1673, 0.1673, 0.1673]]}}, "notes_on_the_results": {"notes": ["The states at the Fermi level are averaged over about 0.1 eV. The mesh of k-points doesn't resolve so few, so they and the Sommerfeld coefficient are only rough.", "No lower state came from starting with parallel spins.", "Any gap is under 0.05 eV, as the valence and conduction bands touch or nearly do.", "Its bands, in r²SCAN, touch or overlap only slightly, and that functional can close a real gap."]}, "run_times": {"relaxation_and_ground_state": ["The learned potential PET-MAD, first guess at the structure, which DFT may not use (20 atoms): 13 s on 4 vCPUs (AMD EPYC).", "r²SCAN single point, 6 runs (20 atoms): from 7 s (5×5×5 k-mesh, light settings) to 15 s (7×7×7 k-mesh) on 4 vCPUs, summing to 72 s.", "r²SCAN relaxation (20 atoms, 5×5×5 k-mesh, 5 steps): 8 s on 16 vCPUs (AMD EPYC).", "r²SCAN single point with band energies, 2 runs (20 atoms, 5×5×5 k-mesh): 7 s (bands at 30 k-points) and 13 s (bands at 109 k-points) on 16 vCPUs (AMD EPYC).", "r²SCAN single point with band energies, 2 runs (20 atoms, 5×5×5 k-mesh): 13 s (bands at 20 k-points) and 14 s (bands at 12 k-points) on 4 vCPUs (Intel Xeon).", "Together these used 15 vCPU-minutes."]}}